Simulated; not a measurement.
{"formula": "Sr2Ir3AgGe4", "space_group": "P-4m2", "property": "plasma frequency and Fermi velocity", "method": {"name": "r²SCAN", "program": "The DFT code and BoltzTraP2 26.3.1", "known_error": "In our tests on 28 metals, its plasma frequencies missed the measured ones by 13% in the median and were mostly too high, most of all in the magnets Fe and FeSn, at 1.7 and 2.6 times the measured."}, "notes": ["BoltzTraP2 interpolated the bands from 660 irreducible k-points. The sums over the Fermi surface are at 300 K, without spin–orbit coupling. The plasma frequency is Drude's, unscreened. All electrons are taken to have one mean free path λ, which isn't calculated. Correlations that make electrons heavier are left out."], "values": {"plasma_frequency_eV": 3.83, "rms_fermi_velocity_1e5_m_per_s": 4.39, "resistivity_times_mean_free_path_1e-16_ohm_m2": 15.8, "lowest_plasma_frequency_eV": 2.55, "highest_plasma_frequency_eV": 4.34, "resistivity_times_mean_free_path_along_best_axis_1e-16_ohm_m2": 12.6, "resistivity_times_mean_free_path_along_worst_axis_1e-16_ohm_m2": 32.3}, "structure": {"cell": {"a": 4.38, "c": 10.132}, "sites": [["Sr", "2g", 0, 0.5, 0.2556], ["Ir", "1a", 0, 0, 0], ["Ir", "2g", 0, 0.5, 0.6216], ["Ag", "1b", 0.5, 0.5, 0], ["Ge", "1c", 0.5, 0.5, 0.5], ["Ge", "1d", 0, 0, 0.5], ["Ge", "2g", 0, 0.5, 0.8655]], "relaxed_in": "r²SCAN", "starting_structure": "a calculated one from the Alexandria database"}, "ground_state": {"method": "r²SCAN", "program": "dft", "energy_above_hull_meV_per_atom": 113, "magnetic_order": "none"}, "notes_on_the_results": {"notes": ["The plasma frequency is 4.34 eV in the ab plane and 2.55 along c, with a root mean square of 3.83. On their own k-mesh, these sums have 0.57 states per eV and atom at the Fermi level.", "The resistivity times λ is 12.6 × 10⁻¹⁶ Ω m² in the ab plane and 32.3 along c, with a harmonic mean of 15.8."]}, "run_times": {"this_property": ["r²SCAN single point with band energies (10 atoms, 256 k-points, bands at 50 k-points): 33 s on 4 vCPUs (Intel Xeon).", "r²SCAN single point with band energies, 6 runs (10 atoms, 256 k-points): from 15 s (bands at 115 k-points) to 41 s (bands at 320 k-points) on 16 vCPUs, summing to 2.8 min.", "BoltzTraP2, band interpolation and Boltzmann transport, 4 runs (10 atoms): from 3 s (8 bands, 50 irreducible k-points) to 7 s (9 bands, 660 irreducible k-points) on 4 vCPUs (AMD EPYC), summing to 19 s.", "Together these used 49 vCPU-minutes."]}}